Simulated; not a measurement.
{"formula": "Rb3AgPu2O9", "space_group": "P-3m1", "property": "Bader charges", "method": {"name": "r²SCAN+U (U = 1 eV on Pu), with Bader's analysis of the density", "program": "our DFT code", "known_error": "In our tests on over 100 crystals, our DFT code's and VASP's mean charges of an element differed by 0.01 e in the median, and by about 0.3 e at most, in perchlorates, where our DFT code's match a calculation with all the electrons."}, "notes": ["Sites are numbered by element in the order of the structure's list, and are given only where an element's atoms differ by 0.05 e or more.", "A Bader charge is not an oxidation state: in a salt it's usually smaller, and in an alloy it also counts how the atoms share the space.", "Our own script averages the atoms' charges, and gives any maximum of the density on a bond between two like atoms of a non-metal or metalloid to those atoms.", "The values leave out spin–orbit coupling.", "The remaining notes are on the crystal's structure and ground state.", "With spin–orbit coupling a gap in r²SCAN+U is usually too narrow, so it needn't be nearer the real one than the gap without.", "r²SCAN+U can choose the wrong magnetic order, or give one to a crystal that really has none."], "caution": "The crystal's structure or ground state is in some doubt; see the notes after the results.", "structure": {"cell": {"a": 6.056, "c": 7.499}, "sites": [["Rb", "1a", 0, 0, 0], ["Rb", "2d", "1/3", "2/3", 0.3491], ["Ag", "1b", 0, 0, 0.5], ["Pu", "2d", "1/3", "2/3", 0.8393], ["O", "3e", 0.5, 0, 0], ["O", "6i", 0.1827, 0.8173, 0.6917]], "relaxed_in": "r²SCAN+U (U = 1 eV on Pu)", "starting_structure": "a calculated one from the Alexandria database"}, "values": {"mean_charges_e": {"Rb": 0.87, "Ag": 0.86, "Pu": 2.7, "O": -0.98}, "charges_of_unlike_sites_e": {"O1": -1.05, "O2": -0.95}, "mean_basin_volumes_Å3": {"Rb": 22.5, "Ag": 17.1, "Pu": 13.2, "O": 14.1}}, "ground_state": {"method": "r²SCAN+U", "program": "our DFT code", "energy_above_hull_meV_per_atom": 68, "magnetic_order": "antiferromagnetic"}, "notes_on_the_results": {"notes": ["The remaining notes are on the crystal's structure and ground state.", "The ground state's moments on plutonium are the spins alone, without the orbital moments that spin–orbit coupling brings. The real moments on plutonium, and their order, may be quite different, or they may vanish."]}, "run_times": {"this_property": ["Our DFT code, r²SCAN+U single point with Bader charges (15 atoms, 144 k-points, spin-polarised): 95 s on 4 vCPUs (Intel Xeon)."]}}